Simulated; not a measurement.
{"formula": "Ba2YCo2F11", "space_group": "P3_2", "property": "band gap", "method": {"name": "HSE06, without phonons or spin–orbit coupling", "program": "dft", "known_error": "In our tests on 44 magnetic insulators of 3d metals, HSE06 missed the measured gap, mostly an edge of absorption, by 0.7 eV on average, and was usually too wide."}, "notes": ["The least direct gap is taken within one spin.", "Excitations within a partly filled d shell can absorb light far below this gap.", "The remaining notes are on the crystal's structure and ground state.", "r²SCAN+U can choose the wrong magnetic order, or give one to a crystal that really has none."], "caution": "The crystal's structure or ground state is in some doubt; see the notes after the results.", "structure": {"cell": {"a": 7.786, "c": 13.29}, "sites": [["Ba", "3a", 0.0107, 0.1373, 0], ["Ba", "3a", 0.2164, 0.508, 0.5365], ["Y", "3a", 0.5596, 0.2173, 0.099], ["Co", "3a", 0.042, 0.7099, 0.0933], ["Co", "3a", 0.4193, 0.0537, 0.5888], ["F", "3a", -0.0193, 0.2482, 0.6982], ["F", "3a", -0.0005, 0.6442, 0.7288], ["F", "3a", 0.1022, 0.658, 0.2369], ["F", "3a", 0.157, 0.3091, 0.2058], ["F", "3a", 0.1436, 0.0655, 0.8202], ["F", "3a", 0.2555, 0.6596, 0.0529], ["F", "3a", 0.2898, 0.2154, 0.6239], ["F", "3a", 0.4027, 0.011, 0.2153], ["F", "3a", 0.5595, 0.496, 0.0704], ["F", "3a", 0.5049, 0.1132, 0.4369], ["F", "3a", 0.6213, 0.2935, 0.925]], "relaxed_in": "r²SCAN+U (U = 2.3 eV on Co)", "starting_structure": "a calculated one from the Materials Project"}, "values": {"band_gap_eV": 5.04, "gap_type": "between opposite spins", "valence_top_at": "Γ", "conduction_bottom_at": "Γ", "least_direct_gap_eV": 5.2, "least_direct_gap_at": "L", "sizes_of_the_largest_moments_within_atomic_spheres_μB": {"Co": 2.62}}, "ground_state": {"method": "r²SCAN+U", "program": "dft", "energy_above_hull_meV_per_atom": 69, "band_gap_eV": 3.86, "magnetic_order": "ferrimagnetic"}, "notes_on_the_results": {"notes": ["The valence top is in the spin of the negative moments, and the conduction bottom in the other.", "The remaining notes are on the crystal's structure and ground state.", "The crystal's relaxation moved far from the starting structure.", "Its opposed Co moments are equal, as in an antiferromagnet, and it counts as ferrimagnetic only because no symmetry relates their sites."]}, "run_times": {"this_property": ["HSE06 single point with band energies (48 atoms, 9 k-points, bands at 4 k-points, spin-polarised): 4.7 min on 32 vCPUs (Intel Xeon)."]}}